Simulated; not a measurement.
{"formula": "Ba3Ta2Se9", "space_group": "P2_1/c", "property": "relaxed structure and ground state", "method": {"name": "BEEF-vdW", "program": "VASP 6.6.1", "in_general": "The crystal is relaxed with density functional theory in VASP, a plane-wave PAW code, using BEEF-vdW, a nonlocal van der Waals functional that was trained on molecules, solids and surfaces, with spin. DFT starts from a learned potential's guess (PET-MAD or PET-OMat) where that lies near the starting structure, and from the starting structure too where the guess goes far. A few collinear magnetic orders are tried wherever a moment survives, and the relaxation keeps the starting symmetry unless such an order lowers it. All this is at 0 K, for perfectly ordered crystals, without zero-point energy, spin–orbit coupling or a Hubbard U. VASP gives the energies, forces and stresses, and our own optimiser moves the atoms and the cell, with the stress corrected for the finite cutoff."}, "values": {"volume_Å3_per_atom": 30.26, "density_g_per_cm3": 5.82, "formation_energy_eV_per_atom": -1.318, "band_gap_eV": 1.39, "least_direct_gap_eV": 1.39, "magnetic_order": "none"}, "structure": {"cell": {"a": 7.493, "b": 12.701, "c": 17.937, "beta": 96.99}, "sites": [["Ba", "4e", 0.2364, 0.0916, 0.0822], ["Ba", "4e", 0.2483, 0.0537, 0.4165], ["Ba", "4e", 0.2629, 0.7525, 0.7476], ["Ta", "4e", 0.2108, 0.0662, 0.8493], ["Ta", "4e", 0.2743, 0.0661, 0.6531], ["Se", "4e", -0.0108, 0.0254, 0.2519], ["Se", "4e", 0.0206, 0.6439, 0.5832], ["Se", "4e", 0.0041, 0.1909, 0.6188], ["Se", "4e", 0.1923, 0.5844, 0.0717], ["Se", "4e", 0.2299, 0.2283, 0.7508], ["Se", "4e", 0.3226, 0.5726, 0.4347], ["Se", "4e", 0.4453, 0.2154, 0.8773], ["Se", "4e", 0.5031, 0.5078, 0.2537], ["Se", "4e", 0.4774, 0.1617, 0.5791]], "relaxed_in": "BEEF-vdW", "starting_structure": "a measured one from the Crystallography Open Database", "before_relaxation": {"space_group": "P2_1/c", "cell": {"a": 7.358, "b": 12.374, "c": 17.593, "beta": 97.36}, "sites": [["Ba", "4e", 0.2377, 0.0887, 0.084], ["Ba", "4e", 0.2449, 0.0703, 0.4203], ["Ba", "4e", 0.246, 0.7416, 0.7472], ["Ta", "4e", 0.2196, 0.0565, 0.8505], ["Ta", "4e", 0.2747, 0.0656, 0.6539], ["Se", "4e", 0.0017, 0.025, 0.2511], ["Se", "4e", 0.0022, 0.6521, 0.582], ["Se", "4e", 0.0106, 0.1902, 0.6153], ["Se", "4e", 0.2022, 0.5868, 0.0711], ["Se", "4e", 0.256, 0.2295, 0.7588], ["Se", "4e", 0.3127, 0.5838, 0.4398], ["Se", "4e", 0.4675, 0.2045, 0.8821], ["Se", "4e", 0.4916, 0.5177, 0.2596], ["Se", "4e", 0.4952, 0.1578, 0.585]]}}, "measured": ["Measured at an unlisted temperature: a = 7.358 Å, b = 12.374 Å, c = 17.593 Å and β = 97.36° (Chung and Lee, Inorganic Chemistry, 2013; COD 4337480). The relaxed volume is 6.7% larger. In the measured cell, the relaxed fractional coordinates put every atom within 0.23 Å of its measured place. One Se atom's nearest Se in the measured crystal lies at 2.95 Å, and in the relaxed one those two lie 2.78 Å apart. Either the calculation or the measurement may be at fault, since published coordinates are often much less sure than the cell."], "notes_on_the_results": {"notes": ["Relaxed Ba₃Ta₂Se₉: space group P2_1/c, 56 atoms in the primitive cell, 30.26 Å³ per atom, 5.82 g/cm³", "Neighbours: Ba1 has 10 Se at 3.36 to 4.17 Å and 2 Ta at 4.17 and 4.21 Å [2 more Se at 4.45 to 4.58 Å]. Ba2 has 10 Se at 3.35 to 4.19 Å [1 more Se at 4.34 Å]. Ba3 has 12 Se at 3.35 to 4.09 Å [distorted BaSe₁₂ anticuboctahedron]. Ta1 has 6 Se (5 at 2.42 to 2.73 and 1 at 3.09 Å) [TaSe₆ octahedron, uneven bonds, angles 59 to 105°]. Ta2 has 6 Se at 2.44 to 3.00 Å [TaSe₆ octahedron, uneven bonds, angles 63 to 104°]. Se1 has 2 Ta at 2.50 and 3.00 Å (82° apart) and 4 Ba (2 at 3.35 to 3.40 and 2 at 3.84 to 4.09 Å). Se2 has 1 Ta at 2.44 Å and 3 Ba (2 at 3.40 and 1 at 3.55 Å). Se3 has 1 Ta at 2.59 Å, 1 Se at 2.78 Å (Ta–Se–Se 62°) and 3 Ba (1 at 3.37, 1 at 3.39 and 1 at 3.65 Å). Se4 has 1 Ta at 2.44 Å and 4 Ba (2 at 3.36, 1 at 3.76 and 1 at 4.19 Å). Se5 has 2 Se at 2.62 and 2.78 Å, 2 Ta at 2.73 and 2.75 Å and 3 Ba (1 at 3.71, 1 at 3.80 and 1 at 3.81 Å). Se6 has 1 Ta at 2.42 Å and 4 Ba (2 at 3.36 to 3.49 and 2 at 4.00 to 4.17 Å). Se7 has 1 Ta at 2.59 Å, 1 Se at 2.62 Å (Ta–Se–Se 63°) and 2 Ba at 3.35 and 3.40 Å. Se8 has 2 Ta at 2.51 and 3.09 Å (79° apart) and 4 Ba at 3.49 to 3.81 Å. Se9 has 1 Ta at 2.46 Å and 4 Ba at 3.42 to 3.65 Å. The shortest Ta–Ta distance is 3.61 Å.", "DFT ends in this structure both from the starting structure and from a learned potential's guess.", "Formation energy: −1.318 eV per atom, from bcc Ba (space group Im-3m), bcc Ta (space group Im-3m) and trigonal Se (space group P3_121).", "Magnetism: no moments survive from a start with parallel spins.", "Band gap (BEEF-vdW): 1.39 eV, direct, at Γ."]}, "run_times": {"this_calculation": ["The learned potential PET-MAD, first guess at the structure, which DFT may not use (56 atoms): 14 s on 4 vCPUs (AMD EPYC).", "VASP, BEEF-vdW single point, 3 runs (56 atoms): from 13 min to 22 min (both of those: 4 k-points, spin-polarised, light settings) on 32 vCPUs, summing to 57 min.", "The learned potential PET-OMat, finite-difference Hessian to precondition DFT's relaxation, 2 runs (56 atoms): 18 to 37 s each on 4 vCPUs (AMD EPYC).", "VASP, BEEF-vdW relaxation, 2 runs (56 atoms, 4 k-points): 42 min (6 steps) and 88 min (7 steps) on 32 vCPUs (AMD EPYC).", "VASP, BEEF-vdW single point with band energies (56 atoms, 6 k-points, bands at 53 k-points): 73 min on 32 vCPUs (AMD EPYC).", "Together these used 139 vCPU-hours."]}}